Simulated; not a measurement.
{"material": "amorphous In₆₁Si₂₀Mg₁₉ oxide", "nominal_atomic_percent": {"In": 24.35, "Mg": 7.58, "O": 60.08, "Si": 7.98}, "how_its_cells_were_made": "The learned potential PET-MAD-S 1.6 cooled 6 melts of about 99 atoms (starting temperature 3400 to 4100 K) at 78 to 220 K/ps, with its pressure corrected to DFT's, to 45% of their starting temperature, and then to 300 K in a few ps. VASP, in r²SCAN+rVV10 without spin, then relaxed each glass's atoms and volume at 0 K. Springs kept the hot anions from pairing. So fast a quench leaves more disorder than a real glass has, and the composition may really crystallise or unmix.", "cell": "Number 6 of 6. One cell's values scatter about the glass's.", "atoms_in_the_cell": {"In": 24, "Mg": 8, "O": 60, "Si": 8}, "structure": {"method": "A learned potential's quench, last relaxed in r²SCAN+rVV10 by our DFT code.", "cubic_cell_side_angstrom": 10.839, "positions_angstrom": {"In": [[8.23, 5.53, 4.38], [2.1, 9.91, 9.4], [10.51, 6.87, 9.12], [0.15, 9.08, 6.56], [4.29, 9.78, 1.28], [7.65, 1.49, 4.71], [1.44, 2.59, 4.43], [8.43, 3.36, 2.01], [7.28, 2.0, 8.15], [3.19, 8.07, 6.73], [6.43, 9.33, 4.05], [0.69, 6.04, 4.77], [4.63, 0.98, 9.67], [3.15, 8.39, 3.5], [7.78, 0.57, 1.14], [2.48, 5.98, 9.36], [1.75, 2.93, 8.98], [4.76, 2.48, 2.16], [5.16, 4.53, 7.79], [3.37, 5.96, 1.74], [5.25, 7.68, 9.48], [9.44, 10.1, 9.39], [7.94, 7.28, 6.98], [9.94, 5.97, 1.66]], "Mg": [[9.74, 2.52, 10.19], [10.14, 4.33, 7.12], [0.66, 8.72, 0.9], [2.75, 0.45, 6.54], [9.15, 8.64, 3.6], [6.31, 6.37, 2.02], [0.34, 0.73, 1.35], [5.0, 4.33, 10.52]], "O": [[8.55, 6.28, 8.85], [8.37, 3.35, 4.11], [6.35, 5.23, 9.41], [6.4, 8.59, 7.79], [6.07, 0.29, 8.28], [0.76, 0.95, 3.3], [0.44, 10.37, 10.56], [1.24, 7.29, 6.3], [9.96, 6.77, 3.59], [6.22, 5.86, 6.5], [9.51, 1.72, 1.22], [0.96, 2.57, 0.15], [8.75, 4.23, 10.61], [8.04, 5.38, 2.18], [1.97, 9.66, 7.36], [4.62, 9.97, 3.4], [7.56, 8.19, 2.38], [4.03, 6.68, 8.0], [8.87, 1.7, 6.49], [1.85, 5.0, 0.59], [0.83, 1.33, 6.06], [10.35, 7.29, 0.3], [9.57, 8.43, 8.0], [6.17, 5.78, 3.91], [8.69, 9.46, 0.36], [5.69, 2.74, 9.45], [2.09, 6.54, 3.29], [4.14, 9.58, 9.89], [3.3, 2.11, 5.5], [2.34, 3.16, 2.51], [5.71, 2.79, 6.66], [0.68, 5.05, 8.62], [2.4, 9.09, 1.58], [6.78, 10.58, 5.84], [4.3, 7.27, 5.12], [3.45, 4.09, 8.98], [6.72, 2.29, 1.45], [9.31, 5.85, 6.14], [10.66, 2.55, 8.21], [8.23, 3.85, 8.08], [6.3, 9.94, 0.74], [6.76, 7.42, 0.06], [10.72, 4.09, 2.11], [1.83, 9.66, 4.57], [7.78, 0.01, 3.26], [4.68, 7.54, 2.18], [10.13, 9.91, 4.89], [2.76, 1.1, 8.64], [4.31, 4.53, 5.37], [10.7, 9.57, 2.49], [4.88, 4.48, 1.61], [0.6, 4.13, 5.48], [4.02, 1.05, 0.84], [5.53, 2.34, 4.1], [10.45, 10.81, 7.77], [7.76, 7.98, 4.99], [8.45, 1.08, 9.67], [4.37, 9.9, 6.61], [4.12, 6.28, 10.6], [1.52, 7.85, 9.49]], "Si": [[10.39, 1.39, 7.04], [0.51, 10.26, 3.82], [4.7, 2.9, 5.37], [5.24, 5.93, 5.19], [1.28, 3.69, 1.35], [7.35, 8.68, 0.85], [7.95, 4.87, 9.33], [5.9, 10.02, 7.1]]}}, "density": {"method": "The volume that VASP's r²SCAN+rVV10 gave after the learned potential's quench.", "known_error": "It was 4% from the measured density (root mean square) in 45 oxide glasses and dense films.", "g_per_cm3": 5.39}, "thermal_conductivity": {"method": "Calculated by the harmonic theory of Allen and Feldman, in r²SCAN+rVV10 without spin, by our plane-wave PAW DFT code. That relaxed the cell's atoms again at its volume, to 0.003 eV/Å, and found its force constants by perturbation theory, at 500 eV and Γ. They were interpolated to 4×4×4 wavevectors, with the long-ranged forces of the Born charges. A mode's diffusivity sums its couplings to the others by the heat flux, and we gave that sum's delta function a Gaussian's standard deviation of 1.1 meV, which is four spacings of the lower half of the modes. The modes have Bose–Einstein statistics, and the structure is frozen at every temperature. Anharmonicity, the long free paths of sound waves, any electrons' heat and a film's interfaces are left out.", "known_error": "It usually reads low, and it failed its check on films. For about 55 bulk oxide glasses at room temperature, it gave a median 0.8 of the measured value, and 0.65 to 1.1 for eight in ten. About a quarter of those were measured as diffusivities, which we multiplied by our own heat capacities. For 19 oxide and nitride films the median was 0.8 too, but that range was 0.5 to 1.6, and it predicted the changes between one laboratory's films no better than assuming none. In–Zn and In–Ga–Zn oxides read 0.45 to 0.75, and no oxide of Hf or Zr could be checked. Other temperatures are nearly unchecked, and the cold values can be much lower still, as Si₃N₄'s was at 100 K.", "at_300_k_w_per_m_k": 0.714, "along_x_y_and_z_at_300_k_w_per_m_k": [0.716, 0.73, 0.695], "by_temperature_w_per_m_k": {"100 K": 0.395, "150 K": 0.523, "200 K": 0.611, "250 K": 0.671, "300 K": 0.714, "400 K": 0.766, "500 K": 0.796, "600 K": 0.813}}, "dielectric_response": {"method": "Perturbation theory in r²SCAN+rVV10 by our DFT code, on a shifted 2×2×2 mesh, with the ions' part from the harmonic modes at Γ. One soft mode can dominate that part in a cell.", "known_error": "These weren't themselves checked against measurements. In 356 oxide cells both constants were a median 2% above those of a method in VASP, whose static constant erred by about 25% against measured oxides. That one was 1.6 to 1.8 times too high for five of nine films with much La or Zr, and only 0.4 to 0.6 of the four highest measured constants, those of Nb₂O₅, SrTa₂O₆, LaLuO₃ and a bismuth borate.", "electronic_dielectric_constant": 3.66, "static_dielectric_constant": 14.4, "mean_born_charges_e": {"In": 3.17, "Mg": 2.13, "O": -1.98, "Si": 3.17}}, "notes_on_the_results": {"remarks": ["1 of the 6 melts showed Bragg peaks at first, and ended amorphous only when cooled again, faster."]}, "run_times": ["r²SCAN+rVV10 relaxation, perturbation theory with a field and Allen–Feldman sums in our DFT code (100 atoms): 587 s on 16 vCPUs (AMD EPYC)."]}